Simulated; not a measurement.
{"material": "amorphous Si₅₆Ti₂₁Ca₁₃B₁₀ oxide", "nominal_atomic_percent": {"B": 3.55, "Ca": 4.61, "O": 64.54, "Si": 19.86, "Ti": 7.45}, "how_its_cells_were_made": "The learned potential PET-MAD-S 1.6 cooled 6 melts of about 101 atoms (starting temperature 4100 to 4400 K) at 110 to 120 K/ps, with its pressure corrected to DFT's, to 45% of their starting temperature, and then to 300 K in a few ps. VASP, in r²SCAN+rVV10 without spin, then relaxed each glass's atoms and volume at 0 K. Springs kept the hot anions from pairing. So fast a quench leaves more disorder than a real glass has, and the composition may really crystallise or unmix.", "cell": "Number 2 of 6. One cell's values scatter about the glass's.", "atoms_in_the_cell": {"B": 4, "Ca": 4, "O": 66, "Si": 20, "Ti": 8}, "structure": {"method": "A learned potential's quench, last relaxed in r²SCAN+rVV10 by our DFT code.", "cubic_cell_side_angstrom": 11.362, "positions_angstrom": {"B": [[2.11, 10.27, 5.48], [3.12, 2.45, 2.55], [4.44, 2.54, 8.86], [1.5, 9.69, 2.26]], "Ca": [[9.38, 3.59, 6.98], [9.01, 1.79, 3.26], [5.22, 7.21, 5.31], [10.87, 11.06, 0.23]], "O": [[3.42, 9.92, 5.71], [3.97, 10.52, 0.63], [2.71, 7.52, 6.94], [1.74, 0.1, 4.94], [9.04, 8.67, 0.4], [6.8, 10.88, 11.22], [7.17, 10.02, 2.66], [4.97, 9.21, 9.97], [6.42, 1.87, 5.18], [5.21, 8.78, 7.34], [9.18, 8.51, 3.47], [8.29, 3.24, 1.93], [2.05, 6.82, 1.74], [2.32, 4.71, 7.29], [9.16, 6.5, 10.27], [7.99, 11.01, 7.53], [4.98, 8.62, 3.41], [0.12, 7.13, 6.62], [3.41, 10.59, 8.24], [0.33, 9.0, 2.18], [9.22, 10.74, 9.82], [1.12, 9.4, 5.83], [11.27, 8.09, 10.66], [8.81, 10.94, 4.51], [3.41, 1.59, 1.52], [9.86, 1.37, 8.0], [4.91, 5.74, 7.11], [0.72, 6.45, 4.1], [3.23, 2.39, 8.27], [4.75, 1.42, 9.64], [0.24, 3.21, 8.15], [6.0, 4.71, 1.8], [1.53, 10.95, 1.64], [6.3, 2.45, 0.47], [7.63, 1.47, 9.41], [2.37, 8.88, 10.67], [2.03, 2.16, 3.36], [7.19, 6.94, 4.58], [9.65, 6.26, 4.94], [8.49, 3.26, 4.91], [4.39, 6.71, 9.38], [0.96, 8.87, 8.42], [10.49, 6.56, 1.28], [3.87, 3.53, 2.81], [8.85, 8.49, 6.05], [7.5, 4.7, 11.13], [8.98, 4.23, 8.93], [11.34, 4.62, 6.02], [4.28, 6.09, 3.35], [5.85, 4.28, 4.4], [2.6, 9.16, 2.84], [5.26, 3.63, 8.76], [6.89, 5.8, 8.82], [5.28, 0.07, 6.62], [10.94, 1.59, 10.41], [4.37, 7.93, 0.8], [3.81, 1.75, 5.24], [1.4, 2.52, 5.9], [2.21, 0.62, 10.75], [9.55, 11.05, 2.07], [6.92, 4.01, 6.77], [1.04, 0.76, 8.34], [1.77, 6.58, 9.33], [7.37, 8.46, 9.43], [5.18, 11.32, 3.87], [6.53, 9.59, 5.18]], "Si": [[5.01, 4.65, 3.06], [6.94, 3.42, 5.23], [8.69, 0.48, 8.72], [7.12, 3.79, 1.04], [8.78, 10.06, 3.06], [4.37, 10.15, 7.02], [5.98, 4.79, 7.86], [8.21, 5.25, 9.8], [3.9, 9.11, 11.16], [1.11, 3.76, 6.89], [2.24, 1.64, 4.88], [8.63, 7.51, 4.7], [2.81, 0.27, 0.84], [11.18, 6.13, 5.39], [11.23, 1.77, 8.88], [9.96, 7.37, 11.34], [1.23, 8.24, 6.95], [1.27, 8.04, 9.79], [5.93, 9.88, 3.68], [5.16, 0.89, 5.21]], "Ti": [[0.46, 7.14, 2.39], [8.08, 10.09, 5.98], [7.96, 9.61, 10.63], [3.12, 6.16, 8.1], [3.66, 7.64, 2.41], [6.33, 1.17, 10.63], [2.71, 0.72, 8.99], [5.66, 7.89, 8.93]]}}, "density": {"method": "The volume that VASP's r²SCAN+rVV10 gave after the learned potential's quench.", "known_error": "It was 4% from the measured density (root mean square) in 45 oxide glasses and dense films.", "g_per_cm3": 2.5}, "thermal_conductivity": {"method": "Calculated by the harmonic theory of Allen and Feldman, in r²SCAN+rVV10 without spin, by our plane-wave PAW DFT code. That relaxed the cell's atoms again at its volume, to 0.003 eV/Å, and found its force constants by perturbation theory, at 500 eV and Γ. They were interpolated to 4×4×4 wavevectors, with the long-ranged forces of the Born charges. A mode's diffusivity sums its couplings to the others by the heat flux, and we gave that sum's delta function a Gaussian's standard deviation of 1.4 meV, which is four spacings of the lower half of the modes. The modes have Bose–Einstein statistics, and the structure is frozen at every temperature. Anharmonicity, the long free paths of sound waves, any electrons' heat and a film's interfaces are left out.", "known_error": "It usually reads low, and it failed its check on films. For about 55 bulk oxide glasses at room temperature, it gave a median 0.8 of the measured value, and 0.65 to 1.1 for eight in ten. About a quarter of those were measured as diffusivities, which we multiplied by our own heat capacities. For 19 oxide and nitride films the median was 0.8 too, but that range was 0.5 to 1.6, and it predicted the changes between one laboratory's films no better than assuming none. In–Zn and In–Ga–Zn oxides read 0.45 to 0.75, and no oxide of Hf or Zr could be checked. Other temperatures are nearly unchecked, and the cold values can be much lower still, as Si₃N₄'s was at 100 K.", "cautions": ["Some of these results are doubtful; see the notes after them."], "at_300_k_w_per_m_k": 0.709, "along_x_y_and_z_at_300_k_w_per_m_k": [0.65, 0.758, 0.719], "by_temperature_w_per_m_k": {"100 K": 0.378, "150 K": 0.505, "200 K": 0.594, "250 K": 0.659, "300 K": 0.709, "400 K": 0.778, "500 K": 0.822, "600 K": 0.85}, "notes_on_the_results": {"cautions": ["In this cell, some interpolated modes away from Γ are imaginary, and are left out."]}}, "dielectric_response": {"method": "Perturbation theory in r²SCAN+rVV10 by our DFT code, on a shifted 2×2×2 mesh, with the ions' part from the harmonic modes at Γ. One soft mode can dominate that part in a cell.", "known_error": "These weren't themselves checked against measurements. In 356 oxide cells both constants were a median 2% above those of a method in VASP, whose static constant erred by about 25% against measured oxides. That one was 1.6 to 1.8 times too high for five of nine films with much La or Zr, and only 0.4 to 0.6 of the four highest measured constants, those of Nb₂O₅, SrTa₂O₆, LaLuO₃ and a bismuth borate.", "electronic_dielectric_constant": 2.64, "static_dielectric_constant": 6.88, "mean_born_charges_e": {"B": 2.24, "Ca": 2.43, "O": -1.78, "Si": 3.38, "Ti": 3.92}}, "run_times": ["r²SCAN+rVV10 relaxation, perturbation theory with a field and Allen–Feldman sums in our DFT code (102 atoms): 533 s on 16 vCPUs (AMD EPYC)."]}